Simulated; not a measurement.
{"formula": "La12Co6Bi", "space_group": "Im-3", "property": "orbital make-up of the electronic states", "method": {"name": "r²SCAN, with Löwdin's projections of the states", "program": "our DFT code", "known_error": "In our tests on 61 crystals, our DFT code and VASP agreed within 0.05 eV on a centre and 1 point on a share nine times in ten, but another choice of orbitals often changes a share by 10 to 60% of itself, and typically moves a centre by 0.1 eV, or by 0.3 for an early metal's d and 0.7 for a metal's p."}, "notes": ["Our DFT code projects the states on free atoms' orbitals, made orthogonal by Löwdin's method, and our own script averages over energy, so counts and shares are approximate.", "A shell's centre is the mean energy of the middle 80% of its filled states, over all its element's atoms, and its marks are the means around their 10% and 90% points. Its count includes its share of the bonds, so a formally empty shell has one too.", "Energies are from the Fermi level, and states are counted down to −12 eV, or −17 for La 5d, Bi 6s and Bi 6p. A shell may have gaps between its marks, so its centre is a mean and needn't be a level. Weight in a distant band can pull a mark far out, and the centre too.", "Densities of states are of both spins, and are converged to about 5%, except beside narrow peaks and in dips. Those at the Fermi level are averaged over about 0.1 eV, so beside a steep edge they take in its tail.", "The rest of the states lies in shells that aren't named, such as most elements' outer s, or in no orbital, as between the atoms. Most metals' empty p shells aren't projected on, so their neighbours' counts and shares take in part of that weight.", "The d shell of La is wide enough to take in part of the neighbours' states, so its weight in the filled states and at the Fermi level can be too high.", "The f shell of La is empty in the free atom, so its count is mixed in from other states, and its weight in the filled states and at the Fermi level depends much on the projection.", "These states are calculated without spin–orbit coupling, which would split Bi 6p.", "The remaining notes are on the crystal's structure and ground state.", "r²SCAN puts the magnetic metals Cr, Fe and Co too low in energy beside many of their compounds, so one that has been made can seem unstable, most of all where that element is among its competing phases.", "r²SCAN can give a metal moments that are too large, or that the real one lacks, and can choose the wrong order."], "caution": "The crystal's structure or ground state is in some doubt; see the notes after the results.", "values": {"filled_shells": {"La 5d": {"electrons_per_atom": 2.3, "centre_eV": -1.58, "lower_mark_eV": -3.1, "upper_mark_eV": -0.4}, "La 4f": {"electrons_per_atom": 0.2, "centre_eV": -1.27, "lower_mark_eV": -2.5, "upper_mark_eV": -0.3}, "Co 3d": {"electrons_per_atom": 7.9, "centre_eV": -1.72, "lower_mark_eV": -2.8, "upper_mark_eV": -0.7}, "Bi 6s": {"electrons_per_atom": 1.7, "centre_eV": -10.85, "lower_mark_eV": -10.9, "upper_mark_eV": -10.2}, "Bi 6p": {"electrons_per_atom": 3.7, "centre_eV": -2.47, "lower_mark_eV": -3.1, "upper_mark_eV": -1.0}}, "states_at_the_fermi_level_per_eV_per_atom": 0.63, "mean_states_per_eV_per_atom_in_ranges_from_the_fermi_level": {"−1.5 to 0 eV": 1.35, "−0.3 to 0 eV": 0.63, "0 to 0.3 eV": 0.84, "0 to 1.5 eV": 1.32}, "shares_at_the_fermi_level_percent": {"La 5d": 57, "Co 3d": 20, "La 4f": 5, "Bi 6p": 1, "the rest": 16}, "states_at_the_fermi_level_per_eV_per_atom_of_its_element": {"La 5d": 0.57, "La 4f": 0.054, "Co 3d": 0.39, "Bi 6s": 0.026, "Bi 6p": 0.14}}, "structure": {"cell": {"a": 10.235}, "sites": [["La", "24g", 0, 0.1936, 0.3132], ["Co", "12e", 0.1111, 0, 0.5], ["Bi", "2a", 0, 0, 0]], "relaxed_in": "r²SCAN", "starting_structure": "a calculated one from the Alexandria database"}, "ground_state": {"method": "r²SCAN", "program": "our DFT code", "energy_above_hull_meV_per_atom": 64, "magnetic_order": "ferrimagnetic"}, "notes_on_the_results": {"notes": ["Within 1.5 eV of the Fermi level the density of states, per eV and atom and averaged over about 0.1 eV, is highest (2.07) at −1.35 eV. It stays above half of that from −2.48 to −0.43 eV, which reaches beyond those 1.5 eV. Within 1.5 eV of the Fermi level it is lowest (0.62) at −0.05 eV.", "The remaining notes are on the crystal's structure and ground state.", "A non-collinear magnetic order, of which none was calculated, is likely to be lower."]}, "run_times": {"this_property": ["Our DFT code, r²SCAN single point with density of states (19 atoms, 5×5×5 k-mesh, 9×9×9 k-mesh for the density of states, spin-polarised): 4.8 min on 16 vCPUs (AMD EPYC)."]}}